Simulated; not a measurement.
{"formula": "Ba5Mo2O10", "space_group": "Cc", "property": "band gap and magnetic moments under pressure", "method": {"name": "r²SCAN+U (U = 2.7 eV on Mo), from cells of slightly less and more volume with the shape and atoms relaxed, at 0 K", "program": "dft", "known_error": "In our tests of r²SCAN on nine mostly stiff crystals without moments, the gap's dE/d ln V was on average 1.0 eV from the measured one and its dE/dP 7 meV per GPa, though a soft crystal's error per GPa can be many times that, and those tests say nothing of a magnet's slopes."}, "notes": ["The remaining notes are on the crystal's structure and ground state.", "The gap in r²SCAN+U may be too narrow, but a U on Mo or W can also open a gap in a crystal that is really a metal.", "r²SCAN+U can choose the wrong magnetic order, or give one to a crystal that really has none.", "A U can give moments to a compound with one d electron that really has none, as it does the metal SrVO₃, and VO₂, whose ions really pair."], "caution": "Some of these results are doubtful; see the notes after them.", "structure": {"cell": {"a": 6.073, "b": 10.513, "c": 17.877, "beta": 90.46}, "sites": [["Ba", "4a", 0, 0, 0], ["Ba", "4a", 0.0042, -0.0027, 0.2283], ["Ba", "4a", 0.0137, 0.3365, 0.1156], ["Ba", "4a", 0.0079, 0.3164, 0.8825], ["Ba", "4a", 0.0249, 0.3458, 0.3451], ["Mo", "4a", 0.0117, 0.333, 0.5349], ["Mo", "4a", 0.4984, 0.1658, 0.1919], ["O", "4a", 0.2181, 0.4185, 0.6145], ["O", "4a", 0.2468, 0.2428, 0.4948], ["O", "4a", 0.234, 0.2732, 0.7454], ["O", "4a", 0.2493, 0.231, 0.2424], ["O", "4a", 0.2805, 0.098, 0.1085], ["O", "4a", 0.3033, 0.2594, 0.9726], ["O", "4a", 0.431, 0.4283, 0.364], ["O", "4a", 0.4908, 0.3153, 0.1175], ["O", "4a", 0.461, 0.0068, 0.2458], ["O", "4a", 0.4877, 0.0174, 0.9799]], "relaxed_in": "r²SCAN+U (U = 2.7 eV on Mo)", "starting_structure": "a guess, made by putting other elements into another crystal's structure, and relaxing or resizing it with learned potentials"}, "values": {"gap_slope_with_pressure_meV_per_GPa": -11.6, "gap_slope_with_log_volume_eV": 0.87, "least_direct_gap_slope_with_log_volume_eV": 0.46, "log_moment_slope_with_log_volume": 0.38, "hydrostatic_bulk_modulus_GPa": 74.9}, "ground_state": {"method": "r²SCAN+U", "program": "dft", "energy_above_hull_meV_per_atom": 30, "band_gap_eV": 1.5, "magnetic_order": "antiferromagnetic"}, "notes_on_the_results": {"notes": ["With 2% less and more volume (steps of 0.02 in ln V), and the shape and atoms relaxed, in the same magnetic order, the pressure changes by +1.58 and −1.42 GPa, which is a bulk modulus of 74.9 GPa. Each 1% of volume changes a by 0.44%, b by 0.41% and c by 0.15%, and the angles too.", "The r²SCAN+U gap changes by −19 meV when squeezed and by +15 meV when stretched, so dE/d ln V is 0.87 eV and dE/dP is −11.6 meV per GPa.", "The least direct gap changes by −11 meV when squeezed and by +7 meV when stretched, so its dE/d ln V is 0.46 eV and its dE/dP is −6.2 meV per GPa.", "The integral of the spin density's size, which is 0.13 μB per atom, changes by −0.77% when squeezed and by +0.74% when stretched, so d ln m/d ln V is 0.38.", "A slope of under 1 eV in the volume is within the method's error, so even its sign is unsure.", "The remaining notes are on the crystal's structure and ground state.", "A U works against bonds between atoms of Mo or W, and favours moments in their place: in our tests with r²SCAN, it removed the pairs of MoO₂'s measured structure, and took the real La₂Mo₂O₇ from 9 to 67 meV per atom above the hull. Here such atoms have moments and lie near enough to bond, so those moments, the structure and any gap may be false, and the crystal may seem more stable than it is."]}, "run_times": {"this_property": ["r²SCAN+U relaxation in a fixed cell, 7 runs (68 atoms, 36 k-points, spin-polarised): from 8.7 min (6 steps) to 16 min (11 steps) on 16 vCPUs (AMD EPYC), summing to 92 min.", "r²SCAN+U single point with band energies, 3 runs (68 atoms, 36 k-points, bands at 28 k-points, spin-polarised): 2.6 to 3.8 min each on 16 vCPUs (AMD EPYC), summing to 9.7 min.", "Together these used 27 vCPU-hours."]}}